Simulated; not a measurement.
{"formula": "NaBaMoF6", "space_group": "P312", "property": "magnetic ordering temperature, exchange couplings and magnons", "method": {"name": "r²SCAN+U (U = 2.7 eV on Mo) fit to collinear orders' energies, with a classical Monte Carlo", "program": "The DFT code and UppASD 6.0.2", "known_error": "On oxides and fluorides with a U it was mostly too low, and came within a quarter of the measured ordering temperature for 7 of 9 in our first test but only 1 of 11 in a second, where it gave 0.1 to 2 times the measured one, and it was far too high for a ferromagnetic iodide."}, "notes": ["These values belong to the calculated collinear order, which may well not be the real one, and another order would have others.", "The couplings are from the energies of collinear orders, with the relaxed crystal held. 14 runs were made, in cells of up to 36 atoms. The k-meshes have 16 to 36 points.", "The magnons are from linear spin-wave theory without anisotropy.", "The Curie–Weiss temperature is much rougher than an ordering temperature, and can have the wrong sign where couplings compete.", "A coupling's neighbours are the number of such pairs that an atom of its first site has, on average.", "With the same couplings, quantum spins S would have mean-field and Curie–Weiss temperatures (S + 1)/S times as large as these classical ones.", "With a U the couplings and magnons may still be too strong. Classical spins order too low, which can hide that in the temperature.", "The remaining notes are on the crystal's structure and ground state.", "The gap in r²SCAN+U may be too narrow, but a U on Mo or W can also open a gap in a crystal that is really a metal.", "r²SCAN+U can choose the wrong magnetic order, or give one to a crystal that really has none."], "caution": "The crystal's structure or ground state is in some doubt; see the notes after the results.", "values": {"curie_temperature_K": 0.59, "mean_field_temperature_K": 0.74, "curie_weiss_temperature_K": 0.74, "model_keeps_the_order": true, "magnon_bandwidth_meV": 0.18, "spin_wave_stiffness_meV_Å2": 0.8, "exchange_stiffness_pJ_per_m": 0.01, "mean_spins_with_what_they_induce_μB": {"Mo": 3.0}, "chief_couplings": [{"pair": "Mo–Mo", "distance_Å": 5.5, "neighbours": 2, "J_meV": 0.02}, {"pair": "Mo–Mo", "distance_Å": 5.73, "neighbours": 6, "J_meV": 0.02}, {"pair": "Mo–Mo", "distance_Å": 7.94, "neighbours": 12, "J_meV": 0.0}]}, "structure": {"cell": {"a": 5.726, "c": 5.5}, "sites": [["Na", "1a", 0, 0, 0], ["Ba", "1d", "1/3", "2/3", 0.5], ["Mo", "1e", "2/3", "1/3", 0], ["F", "6l", 0.3609, 0.0409, 0.7893]], "relaxed_in": "r²SCAN+U (U = 2.7 eV on Mo)", "starting_structure": "a calculated one from the Alexandria database"}, "ground_state": {"method": "r²SCAN+U", "program": "dft", "energy_above_hull_meV_per_atom": 8, "magnetic_order": "ferromagnetic", "kind_of_order_is_decided_in_this_method": false}, "notes_on_the_results": {"notes": ["They are fitted to E = −Σ J e·e over pairs of unit vectors, so a positive J favours parallel spins. There are 4 couplings, out to 7.9 Å, which take in those of longer bonds. The fit misses the energies by 0.00 meV per spin, where those energies span 0.13 meV per spin.", "All of one atom's couplings add up to: Mo +0.19 meV.", "In the model this order is stable against every small turn, so no spiral, canting or other order lies lower.", "The remaining notes are on the crystal's structure and ground state.", "The magnetic order is undecided, since the lowest states are too close to rank with confidence.", "The gap depends on the order: in r²SCAN+U and on the same k-points, another state, with opposed spins and no net moment, has a gap that is 0.14 eV wider."]}, "run_times": {"this_property": ["r²SCAN+U single point, 6 runs (18 atoms, spin-polarised): from 8 s (32 k-points) to 16 s (36 k-points) on 4 vCPUs (AMD EPYC), summing to 74 s.", "r²SCAN+U single point, 8 runs (36 atoms, 16 k-points, spin-polarised): 9 to 20 s each on 16 vCPUs, summing to 1.8 min.", "UppASD, classical Heisenberg Monte Carlo temperature scan with the model's ground state and spin waves (1 spin and 10 couplings per cell, supercells of some thousands of spins): 16 s on 16 vCPUs (AMD EPYC).", "Together these used 38 vCPU-minutes."]}}